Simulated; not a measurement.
{"formula": "Cs2HfF6", "space_group": "P-3m1", "property": "relaxed structure and ground state", "method": {"name": "PBE0", "program": "dft", "in_general": "The crystal is relaxed with density functional theory in a plane-wave PAW code, using PBE0, a hybrid functional with a quarter of exact exchange, with spin. DFT starts from a learned potential's guess (PET-MAD or PET-OMat) where that lies near the starting structure, and from the starting structure too where the guess goes far. A few collinear magnetic orders are tried wherever a moment survives, and the relaxation keeps the starting symmetry unless such an order lowers it. All this is at 0 K, for perfectly ordered crystals, without zero-point energy, spin–orbit coupling, a Hubbard U or long-range dispersion forces. Here r²SCAN relaxes each crystal first and searches its magnetic orders. PBE0 then relaxes it again on a coarser k-mesh, and its energy is corrected to the usual mesh by the change that r²SCAN shows between the two. In HSE06, where we tested it, that leaves an error of about 2 meV per atom in an insulator, and up to 20 in a metal. Where both functionals give a crystal no moments and a gap of over 0.15 eV, and r²SCAN shows that the coarser mesh displaces its structure, that is corrected in the same way."}, "structure": {"cell": {"a": 6.471, "c": 5.089}, "sites": [["Cs", "2d", "1/3", "2/3", 0.3084], ["Hf", "1a", 0, 0, 0], ["F", "6i", 0.1493, 0.8507, 0.7821]], "relaxed_in": "PBE0", "starting_structure": "a measured one from the Crystallography Open Database", "before_relaxation": {"space_group": "P-3m1", "cell": {"a": 6.39, "c": 5}, "sites": [["Cs", "2d", "1/3", "2/3", 0.308], ["Hf", "1a", 0, 0, 0], ["F", "6i", 0.16, 0.84, 0.802]]}}, "values": {"volume_Å3_per_atom": 20.51, "density_g_per_cm3": 5.02, "formation_energy_eV_per_atom": -3.595, "band_gap_eV": 10.15, "least_direct_gap_eV": 10.15, "magnetic_order": "none"}, "measured": ["Measured at an unlisted temperature: a = 6.390 Å and c = 5.000 Å (Bode and Teufer, Zeitschrift für anorganische und allgemeine Chemie 283, 18, 1956; COD 1534289). The relaxed volume is 4.4% larger. In the measured cell, the relaxed fractional coordinates put every atom within 0.16 Å of its measured place."], "notes_on_the_results": {"notes": ["Relaxed Cs₂HfF₆: space group P-3m1, 9 atoms in the primitive cell, 20.51 Å³ per atom, 5.02 g/cm³", "Neighbours: Cs has 12 F (3 at 3.17, 6 at 3.27 and 3 at 3.38 Å) [CsF₁₂ anticuboctahedron]. Hf has 6 F at 2.01 Å [HfF₆ octahedron]. F has 1 Hf at 2.01 Å and 4 Cs (1 at 3.17, 2 at 3.27 and 1 at 3.38 Å).", "DFT ends in this structure both from the starting structure and from a learned potential's guess.", "Formation energy: −3.595 eV per atom, from bcc Cs (space group Im-3m), hcp Hf (space group P6_3/mmc) and F₂ molecules.", "Magnetism: no moments.", "r²SCAN had relaxed the crystal to 19.54 Å³ per atom.", "Band gap (PBE0): 10.15 eV, direct, at Γ. The valence bands are as high at a point near k = (0, 0, 0.22), to within 0.01 eV. On this structure r²SCAN's gap is 8.12 eV, and direct. Here k is in the reciprocal axes of the conventional cell."]}, "run_times": {"this_calculation": ["r²SCAN single point, 5 runs (9 atoms): from 2 s (36 k-points) to 6 s (60 k-points, spin-polarised) on 4 vCPUs (AMD EPYC), summing to 23 s.", "r²SCAN relaxation, 2 runs (9 atoms, 4 steps): 7 s (36 k-points) and 10 s (60 k-points) on 4 vCPUs (AMD EPYC).", "PBE0 relaxation (9 atoms, 36 k-points, 4 steps): 2.4 min on 16 vCPUs (Intel Xeon).", "r²SCAN single point with band energies, 2 runs (9 atoms, 60 k-points): 3 s (bands at 21 k-points) and 5 s (bands at 52 k-points) on 4 vCPUs (AMD EPYC).", "PBE0 single point with band energies (9 atoms, 36 k-points, bands at 2 k-points): 28 s on 16 vCPUs (AMD EPYC).", "Together these used 48 vCPU-minutes."]}}